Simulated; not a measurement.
{"formula": "HfTa2N", "space_group": "P4/nmm", "property": "plasma frequency and Fermi velocity", "method": {"name": "r²SCAN", "program": "The DFT code and BoltzTraP2 26.3.1", "known_error": "In our tests on 28 metals, its plasma frequencies missed the measured ones by 13% in the median and were mostly too high, most of all in the magnets Fe and FeSn, at 1.7 and 2.6 times the measured."}, "notes": ["BoltzTraP2 interpolated the bands from 2646 irreducible k-points. The sums over the Fermi surface are at 300 K, without spin–orbit coupling. The plasma frequency is Drude's, unscreened. All electrons are taken to have one mean free path λ, which isn't calculated. Correlations that make electrons heavier are left out."], "values": {"plasma_frequency_eV": 4.65, "rms_fermi_velocity_1e5_m_per_s": 4.61, "resistivity_times_mean_free_path_1e-16_ohm_m2": 11.5, "lowest_plasma_frequency_eV": 3.8, "highest_plasma_frequency_eV": 5.02, "resistivity_times_mean_free_path_along_best_axis_1e-16_ohm_m2": 10.2, "resistivity_times_mean_free_path_along_worst_axis_1e-16_ohm_m2": 15.4}, "structure": {"origin_choice": 2, "cell": {"a": 3.29, "c": 11.168}, "sites": [["Hf", "2c", 0.25, 0.25, 0.0998], ["Ta", "2c", 0.25, 0.25, 0.4258], ["Ta", "2c", 0.25, 0.25, 0.714], ["N", "2c", 0.25, 0.25, 0.9046]], "relaxed_in": "r²SCAN", "starting_structure": "a calculated one from the Alexandria database"}, "ground_state": {"method": "r²SCAN", "program": "dft", "energy_above_hull_meV_per_atom": 54, "magnetic_order": "none"}, "notes_on_the_results": {"notes": ["The plasma frequency is 5.02 eV in the ab plane and 3.80 along c, with a root mean square of 4.65.", "The resistivity times λ is 10.2 × 10⁻¹⁶ Ω m² in the ab plane and 15.4 along c, with a harmonic mean of 11.5."]}, "run_times": {"this_property": ["r²SCAN single point with band energies, 2 runs (8 atoms, 392 k-points): 14 s (bands at 72 k-points) and 21 s (bands at 164 k-points) on 4 vCPUs (AMD EPYC).", "r²SCAN single point with band energies, 8 runs (8 atoms, 392 k-points): from 8 s (bands at 424 k-points) to 21 s (bands at 1,323 k-points) on 16 vCPUs (AMD EPYC), summing to 1.7 min.", "BoltzTraP2, band interpolation and Boltzmann transport, 5 runs (8 atoms, 7 bands): from 5 s (72 irreducible k-points) to 57 s (2,646 irreducible k-points) on 4 vCPUs (AMD EPYC), summing to 84 s.", "Together these used 35 vCPU-minutes."]}}